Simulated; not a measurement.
{"formula": "Sc2Pt2Zn", "space_group": "Immm", "property": "optical response and colour of a metal", "method": {"name": "r²SCAN", "program": "dft", "known_error": "In our tests on 21 metals, its reflectance near 633 nm missed the measured one by 4 percentage points in the median, but by 19 to 28 in copper, TiN and AuAl₂, and in an earlier test by 38 in VN."}, "notes": ["The spectrum is that of independent particles, without local fields or spin–orbit coupling. The free electrons' damping isn't calculated, but taken as 0.1 eV. The transitions between bands are smeared by 0.1 eV, and their lifetimes, which would smooth peaks and dips, are left out.", "A reflectance is a flat surface's at normal incidence, and the colour is that of its mirror reflection in daylight. They and ε are means over polarisations. The film is free-standing and has that mean ε, and the sunlight is AM1.5G. The sphere is far smaller than the wavelength, and a value for a range is a mean over photon energy. The dip is the lowest clear local minimum from 390 to 750 nm, and its place is only rough.", "The lowest plasmon is taken as the first energy at which ε₁ rises through zero with an ε₂ under 2, or under 5 if that zero is sharp. The strongest peak of energy loss can lie far higher. Over 8 eV ε₁ often grazes zero, so the plasmon can be many eV wide, and another zero could have counted. Its energy hasn't been tested against measurement."], "values": {"unscreened_plasma_energy_of_free_electrons_eV": 4.31, "least_unscreened_plasma_energy_over_polarisations_eV": 2.63, "polarisation_of_plasmon_and_onset": "along a", "lowest_plasmon_eV": 12.86, "interband_onset_eV": null, "reflectance_percent": {"450 nm": 38, "550 nm": 44, "633 nm": 51, "650 nm": 53}, "permittivity_at_633_nm": {"ε1": 0.41, "ε2": 13}, "dip_in_reflectance": {"wavelength_nm": 400, "reflectance_percent": 37}, "interband_ε2": {"0.5 eV": 29, "0.75 eV": 40, "1 eV": 31, "1.25 eV": 20, "1.5 eV": 20, "2 eV": 13, "3 eV": 9.9, "5 eV": 9.2}, "colour_CIELAB": {"L*": 73, "a*": 4, "b*": 8, "C*": 9}, "sunlight_absorbed_by_an_opaque_piece_percent": 45, "daylight_through_a_10_nm_film_percent": 34, "width_of_hyperbolic_range_eV": 0.0, "absorption_of_a_small_sphere_in_water_um2_per_um3": {"400 to 700 nm": 19, "700 to 1350 nm": 5.8}, "mean_interband_ε2_from_800_to_2500_nm": 28}, "structure": {"cell": {"a": 4.233, "b": 5.548, "c": 7.665}, "sites": [["Sc", "4i", 0, 0, 0.3019], ["Pt", "4g", 0, 0.2626, 0], ["Zn", "2b", 0, 0.5, 0.5]], "relaxed_in": "r²SCAN", "starting_structure": "a calculated one from the Alexandria database"}, "ground_state": {"method": "r²SCAN", "program": "dft", "energy_above_hull_meV_per_atom": 46, "magnetic_order": "none"}, "notes_on_the_results": {"notes": ["The free electrons' plasma energy is 4.31 eV (6.0 along a, 2.6 along b and 3.6 along c). The plasmon is given for light polarised along a, where the crystal conducts best. That polarisation's ε₁ first rises through zero at 2.39 eV, but with an ε₂ of 5.9 that is too damped to count as a plasmon. The lowest zero that is sharp, or has little loss, is the plasmon at 12.86 eV.", "Up to 8 eV, the mean ε₂ of the transitions between bands has local peaks of 41 at 0.8 eV and 14 at 4.0 eV. For light polarised along a, the ε₂ of the transitions between bands is already over 1 at 0.3 eV, the lowest energy that is looked at, so no onset is given. A clear window, in which it stays under 1 just above the plasmon, is looked for only where the plasmon lies under 5 eV.", "At 633 nm, by axis, ε is −5.5 + 7.7i along a, 7.9 + 22i along b and −1.2 + 10i along c. Depending on the polarisation, it reflects 57% along a, 51% along b and 45% along c, a contrast of 12 points.", "The absorption of a small sphere of it in water has no strong, clear peak between 0.5 and 5 eV, but rises to 59 μm² per μm³ by 5 eV. The sphere's plasmon needs ε₁ near −3.5 and a small ε₂.", "From 0.40 eV to 2.39 eV, ε₁ is negative for one polarisation and positive for another, and that is the widest of several such stretches. But to count as hyperbolic it has to be larger in size than ε₂ in both, and no such range is 0.05 eV wide. Within that stretch it comes nearest at 0.68 eV, where ε is −59 + 42i along a, 24 + 29i along b and 14 + 52i along c."]}, "run_times": {"this_property": ["r²SCAN single point with independent-particle optics (5 atoms, 640 k-points, 320-point k-mesh for the optics, 83 bands, k·p interpolation between the k-points): 64 s on 4 vCPUs (AMD EPYC)."]}}